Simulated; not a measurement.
{"formula": "CaInAlS4", "space_group": "Cmcm", "property": "lattice thermal conductivity", "of": {"temperature_K": 300}, "method": {"name": "the phonons' Boltzmann equation with three-phonon, four-phonon and isotope scattering, and wave-like tunnelling between branches, on forces from r²SCAN", "program": "The DFT code, phono3py 4.13 and FourPhonon 1.3, with our own scripts for the force constants", "known_error": "In our test of r²SCAN near 300 K on 44 crystals that are bonded in three dimensions, it lay typically 13% above single crystals' measured values and 50% above polycrystals', and one in ten was off by a factor of 2."}, "notes": ["In and Al are ordered here on sites with like surroundings, over which a real sample may mix them at random. The conductivity is the ordered model's. Scattering by disorder is left out, so the disordered alloy's may be several times lower, above all where it mixes unlike masses.", "The conductivity is a mean over directions, for the perfect lattice as it is at 0 K, whether or not that survives to this temperature.", "The force constants were fitted to the forces in 100 randomly displaced supercells, with Born charges found by perturbation theory with r²SCAN.", "The strongest bonds set the cubic forces' share, which says little of a loosely held atom.", "The carriers' medians are weighted by the heat that each mode carries, and that of the free path needn't be the product of the other two. These medians follow whichever modes still carry the heat, so more scattering can raise them.", "The carriers' speed along a direction is only its part that way, and the figures that name no direction are of the mean.", "Branches are counted from the lowest at each wavevector.", "The phonons' mesh has 630 wavevectors, and a listed mode's share of the heat is that of all its equivalent wavevectors together. The modes nearest Γ also stand for the longer waves that the mesh misses, so their shares, and those of the lowest frequencies, depend on the mesh. The four-phonon rates are sampled at random, so the lifetime and share of a mode that is scattered mostly that way can be far off.", "Tunnelling between branches is in the conductivity, and is left out of the shares of the heat and of the medians.", "An element's sites are numbered in the order in which the structure lists them.", "Wavevectors q are in the reciprocal axes of the conventional cell. After ≡ comes the shortest equivalent one.", "The remaining notes are on the crystal's structure and ground state.", "The gap in r²SCAN is typically 20 to 30% too narrow, by our tests."], "structure": {"cell": {"a": 7.555, "b": 11.586, "c": 7.733}, "sites": [["Ca", "4a", 0, 0, 0], ["In", "4c", 0, 0.3543, 0.25], ["Al", "4c", 0, 0.6413, 0.25], ["S", "8f", 0, 0.242, 0.5186], ["S", "8g", 0.2287, 0.5123, 0.25]], "relaxed_in": "r²SCAN", "starting_structure": "a calculated one from the Alexandria database"}, "values": {"conductivity_W_per_m_K": 4.9, "conductivity_by_axis_W_per_m_K": {"a": 4.7, "b": 3.1, "c": 6.9}, "isotopically_pure_conductivity_W_per_m_K": 4.9, "conductivity_in_100_nm_grains_W_per_m_K": 3.3, "conductivity_by_axis_within_one_100_nm_grain_W_per_m_K": {"a": 3.3, "b": 2.1, "c": 4.7}, "frequency_below_which_heat_is_carried_in_100_nm_grains_cm-1": {"50%": 59, "90%": 168}, "percent_of_heat_by_the_lowest_three_branches_in_100_nm_grains": 50, "lattice_thermal_diffusivity_mm2_per_s": 3.2, "isochoric_heat_capacity_MJ_per_m3_K": 1.52, "heat_carriers": {"median_free_path_nm": 34, "median_speed_km_per_s": 2.5, "median_lifetime_ps": 14, "percent_of_heat_capacity_that_carries_half_the_heat": 1.6}, "heat_carriers_along_the_best_direction": {"median_speed_km_per_s": 2.2, "median_lifetime_ps": 12, "percent_of_heat_capacity_that_carries_half_the_heat": 0.99}, "heat_carriers_along_the_worst_direction": {"median_speed_km_per_s": 2.1, "median_lifetime_ps": 14, "percent_of_heat_capacity_that_carries_half_the_heat": 0.39}, "frequency_below_which_heat_is_carried_cm-1": {"50%": 47, "90%": 129}, "percent_of_heat_by_frequency_cm-1": {"0 to 20": 10, "20 to 40": 27, "40 to 60": 27, "60 to 80": 13, "80 to 100": 7, "100 to 120": 3, "120 to 140": 3, "140 to 160": 2, "160 to 180": 2, "180 to 200": 2, "over 200": 4}, "percent_of_heat_by_branch": {"1": 23, "2": 27, "3": 13, "4": 4, "5": 5, "6": 4, "7 to 42": 24}, "modes_that_carry_the_most_heat": [{"branch": 3, "at": "q = (0, 0, 1/7)", "equivalent_wavevectors": 2, "frequency_cm-1": 38, "speed_km_per_s": 5.9, "lifetime_ps": 42, "percent_of_heat": 2.6}, {"branch": 2, "at": "q = (1/9, 1/5, 1/7)", "equivalent_wavevectors": 8, "frequency_cm-1": 31, "speed_km_per_s": 3.2, "lifetime_ps": 47, "percent_of_heat": 2.3}, {"branch": 2, "at": "q = (1/9, 0, 0)", "equivalent_wavevectors": 2, "frequency_cm-1": 11, "speed_km_per_s": 2.1, "lifetime_ps": 390, "percent_of_heat": 2.2}, {"branch": 2, "at": "q = (0, 0, 1/7)", "equivalent_wavevectors": 2, "frequency_cm-1": 14, "speed_km_per_s": 2.8, "lifetime_ps": 140, "percent_of_heat": 1.9}, {"branch": 2, "at": "q = (0, 1/5, 0)", "equivalent_wavevectors": 2, "frequency_cm-1": 12, "speed_km_per_s": 2.1, "lifetime_ps": 260, "percent_of_heat": 1.8}, {"branch": 3, "at": "q = (1/9, 1/5, 0)", "equivalent_wavevectors": 4, "frequency_cm-1": 39, "speed_km_per_s": 5.2, "lifetime_ps": 25, "percent_of_heat": 1.7}, {"branch": 3, "at": "q = (1/9, 0, 1/7)", "equivalent_wavevectors": 4, "frequency_cm-1": 41, "speed_km_per_s": 5.4, "lifetime_ps": 21, "percent_of_heat": 1.7}, {"branch": 2, "at": "q = (0, 1/5, 1/7)", "equivalent_wavevectors": 4, "frequency_cm-1": 29, "speed_km_per_s": 3.4, "lifetime_ps": 52, "percent_of_heat": 1.6}], "heat_capacity_weighted_anharmonic_linewidth_percent_of_frequency": 1.9, "cubic_forces_at_classical_thermal_displacements_percent_of_harmonic": 20, "four_phonon_percent_of_heat_carrying_phonons_scattering": 19, "tunnelling_percent_of_conductivity": 4}, "ground_state": {"method": "r²SCAN", "program": "dft", "energy_above_hull_meV_per_atom": 35, "magnetic_order": "none"}, "notes_on_the_results": {"notes": ["The conductivity would be 30% higher without four-phonon scattering, and 1% lower in the relaxation-time approximation.", "Our own correction for the longest sound waves, which phono3py's mesh samples poorly, gives 10% of the conductivity.", "The grains' walls are taken to scatter every phonon. The conductivity in grains includes 0.22 W/(m K) of tunnelling, which was calculated again with the walls' scattering added to the modes' widths. The values by axis within one grain include tunnelling.", "Tunnelling isn't calculated again for the mean values without four-phonon scattering and with one isotope of each element, but is held at 0.22 W/(m K).", "By the fitted force constants, the lowest optical mode at Γ is 40 cm⁻¹, moving the atoms mostly along c, with 62% of its kinetic energy on In and 28% on S (28% on S1); and the lowest mode of the waves that double the cell, at the zone-boundary point q = (1, 0, 0) ≡ (0, 1, 0), is 27 cm⁻¹, moving the atoms mostly along c, with 49% of its kinetic energy on In and 36% on S (24% on S1 and 12% on S2). Under 40 cm⁻¹ the fit can be off by tens of cm⁻¹, and can hide a weak instability. A mode can be low because its atoms are heavy, so these shares needn't show which atom is held most loosely.", "A separate calculation of its harmonic spectrum, by frozen waves, found no imaginary mode at its own wavevectors."]}, "run_times": {"this_property": ["Drawing of randomly displaced supercells: 2 s on 4 vCPUs (AMD EPYC).", "r²SCAN single point, 104 runs: from 5 s (42 atoms, 2×2×2 k-mesh) to 54 s (70 atoms, 18 k-points) on 16 vCPUs, summing to 23 min.", "r²SCAN DFPT permittivity and Born charges with their ground state (14 atoms, 48 k-points, further k-points of its own for the field's response): 32 s on 16 vCPUs (AMD EPYC).", "phono3py and FourPhonon, phonon Boltzmann transport with three-phonon scattering and randomly sampled four-phonon processes, after a fit of force constants to given forces (14 atoms, 630 three-phonon q-points): 3.8 min on 16 vCPUs (AMD EPYC).", "Together these used 7.3 vCPU-hours."]}}